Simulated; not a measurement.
{"formula": "Tl2GeIBr3", "space_group": "I4mm", "property": "effective masses", "method": {"name": "r²SCAN+rVV10 without spin–orbit coupling or phonons, as the bare bands' conductivity masses, averaged over each edge's carriers at 300 K", "program": "The DFT code and BoltzTraP2 26.3.1", "known_error": "In our tests against HSE06 with spin–orbit coupling, r²SCAN's mean masses were 8% off for the electrons of 12 semiconductors and 13% off for the holes of nine, which were mostly too light."}, "notes": ["A carrier's mass is the harmonic mean over directions.", "The distance to the next band is the least at one k-point, among the states within 0.1 eV of the edge.", "Spin–orbit coupling on its heavy atoms can change the masses markedly.", "Coordinates of k are in the reciprocal axes of the conventional cell.", "The remaining notes are on the crystal's structure and ground state.", "Without spin–orbit coupling, the gap in r²SCAN+rVV10 of a halide of Tl or Pb is typically about 10% too narrow."], "values": {"electron_mass_mₑ": 0.24, "electron_masses_by_direction_mₑ": {"in the ab plane": 0.16, "along c": 7.1}, "electron_density_of_states_mass_mₑ": 0.78, "effective_density_of_conduction_states_at_300_K_per_cm3": 1.7e+19, "conduction_bottom_at": "zone-boundary point k = (0.5, 0.5, 0)", "distance_to_the_next_conduction_band_eV": 0.0, "hole_mass_mₑ": 0.13, "hole_masses_by_direction_mₑ": {"in the ab plane": 0.09, "along c": 2.8}, "hole_density_of_states_mass_mₑ": 0.35, "effective_density_of_valence_states_at_300_K_per_cm3": 5.3e+18, "valence_top_at": "zone-boundary point k = (0.5, 0.5, 0)", "distance_to_the_next_valence_band_eV": 1.86}, "structure": {"cell": {"a": 5.364, "c": 16.951}, "sites": [["Tl", "2a", 0, 0, 0], ["Tl", "2a", 0, 0, 0.2738], ["Ge", "2a", 0, 0, 0.6224], ["I", "2a", 0, 0, 0.8052], ["Br", "2a", 0, 0, 0.4645], ["Br", "4b", 0, 0.5, 0.129]], "relaxed_in": "r²SCAN+rVV10", "starting_structure": "a calculated one from the Open Quantum Materials Database"}, "ground_state": {"method": "r²SCAN+rVV10", "program": "dft", "energy_above_hull_meV_per_atom": 45, "magnetic_order": "none"}, "run_times": {"this_property": ["r²SCAN+rVV10 single point with band energies (7 atoms, 36 k-points, bands at 30 k-points): 17 s on 4 vCPUs (Intel Xeon).", "r²SCAN+rVV10 single point with band energies, 5 runs (7 atoms, 36 k-points): from 10 s (bands at 99 k-points) to 17 s (bands at 320 k-points) on 16 vCPUs, summing to 66 s.", "BoltzTraP2, band interpolation and Boltzmann transport (7 atoms, 3 bands, 595 irreducible k-points): 12 s on 4 vCPUs (AMD EPYC).", "Together these used 20 vCPU-minutes."]}}